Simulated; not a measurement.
{"formula": "MgCo4Al8", "space_group": "I4/mmm", "property": "magnetic ground state among collinear orders", "method": {"name": "r²SCAN", "program": "dft", "known_error": "On metals of V to Ni other than oxides and halides in our tests, it told rightly whether a magnet has a net moment or is an antiferromagnet in 82 of 96, made strong magnets' net moments 14% too large on average, and gave moments to 13 of 22 that have no magnetic order. Its competing phases and elements may have used any of our builds. Put on one zero, their energies agreed within 0.13 meV per atom in nine of ten, but about one magnetic run in fifty ended in another state."}, "notes": ["The moments are spins alone, and a site's is that within a sphere whose radius is about 0.4 of its atom's shortest bond.", "Moments that are too large can reverse the polarisation's sign, as they do in iron.", "r²SCAN puts the magnetic metals Cr, Fe and Co too low in energy beside many of their compounds, so one that has been made can seem unstable, most of all where that element is among its competing phases.", "In our tests r²SCAN made most magnetic metals' net moments too large, a few by over half. A weak moment can be several times too large, and even a large one may not be real."], "caution": "Some of these results are doubtful; see the notes after them.", "values": {"magnetic_order": "ferromagnetic", "kind_of_order_is_decided_in_this_method": true, "net_moment_μB_per_formula_unit": 1.58, "magnetisation_T": 0.1, "site_moments_μB": {"Co": [0.78, 0.08]}, "spin_polarisation_at_fermi_level_percent": -27, "list_of_orders": [{"order": "parallel spins", "energy_meV_per_magnetic_atom": 0}, {"order": "spins opposed in none of the Co–Co pairs at 2.53 Å, none at 5.92 Å and half at 5.95 Å", "energy_meV_per_magnetic_atom": 7.3}, {"order": "spins opposed in none of the Co–Co pairs at 2.53 Å, all at 5.92 Å and all at 5.95 Å", "energy_meV_per_magnetic_atom": 12.4}, {"order": "spins opposed in none of the Co–Co pairs at 2.53 Å, all at 5.92 Å and none at 5.95 Å", "energy_meV_per_magnetic_atom": 12.4}, {"order": "spins opposed in all of the Co–Co pairs at 2.53 Å, none at 5.92 Å and all at 5.95 Å (0.3 μB on only half of the Co)", "energy_meV_per_magnetic_atom": 31}]}, "structure": {"cell": {"a": 8.393, "c": 5.052}, "sites": [["Mg", "2a", 0, 0, 0], ["Co", "8f", 0.25, 0.25, 0.25], ["Al", "8i", 0.3349, 0, 0], ["Al", "8j", 0.2751, 0.5, 0]], "relaxed_in": "r²SCAN", "starting_structure": "a guess, made by putting other elements into a known structure and scaling its cell"}, "ground_state": {"method": "r²SCAN", "program": "dft", "energy_above_hull_meV_per_atom": 92}, "notes_on_the_results": {"notes": ["By their coarse meshes of k-points, the list's energies can be several meV off.", "The polarisation is averaged over about 0.1 eV, and is negative since it favours the minority spin.", "This is the lowest state found from 11 collinear starts. The list's distances and energies, per magnetic atom, are from rougher runs with fewer k-points, on the structure relaxed from parallel spins. With the two compared states relaxed and with the full k-points, the best other state, which has no moments, lies 11.3 meV per magnetic atom higher. An order that turns over less often, as with two layers up and two down, or unevenly, as with one spin in four, lies closer to parallel spins, at +7.3 meV per magnetic atom in the rougher runs, but isn't counted as the best other state. The list leaves out further states, from +15.7 up. The atoms that count as magnetic here are half of the Co.", "In its magnetic order, a distortion strains the crystal by up to 0.2% and shifts atoms by up to 0.02 Å, which is averaged out in the structure that is given."]}}